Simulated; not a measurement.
{"formula": "Na2Fe(HPO3)2", "space_group": "Pnma", "property": "a calculation that gave no result", "of": {"calculation": "magnetocrystalline anisotropy", "settings": {"functional": "r2SCAN", "self-consistent": false}}, "method": {"name": "magnetocrystalline anisotropy, for the crystal as relaxed in r²SCAN+U (U = 2.5 eV on Fe)", "program": "dft"}, "notes": ["The remaining notes are on the crystal's structure and ground state.", "In our tests on oxides, the gap in r²SCAN with a U missed measured ones by 0.5 eV on average, and was about as often too wide as too narrow.", "r²SCAN+U can choose the wrong magnetic order, or give one to a crystal that really has none."], "structure": {"cell": {"a": 12.046, "b": 5.466, "c": 9.208}, "sites": [["Na", "4c", 0.0953, 0.25, 0.2289], ["Na", "4c", 0.2199, 0.25, 0.8241], ["Fe", "4c", 0.3377, 0.25, 0.1365], ["H", "4c", 0.0775, 0.25, 0.4982], ["H", "4c", 0.4323, 0.25, 0.4902], ["P", "4c", 0.0161, 0.25, 0.6274], ["P", "4c", 0.3159, 0.25, 0.5047], ["O", "4c", 0.2661, 0.25, 0.3526], ["O", "4c", 0.3942, 0.25, 0.9151], ["O", "8d", 0.0517, 0.0211, 0.7113], ["O", "8d", 0.2119, 0.5176, 0.0899]], "relaxed_in": "r²SCAN+U (U = 2.5 eV on Fe)", "starting_structure": "a measured one from the Crystallography Open Database"}, "ground_state": {"method": "r²SCAN+U", "program": "dft", "energy_above_hull_meV_per_atom": 0, "magnetic_order": "antiferromagnetic"}, "notes_on_the_results": {"notes": ["The anisotropy is not settled, since the spins' response to spin–orbit coupling comes out unstable. An unstable response may be the method's fault, or the calculated collinear order may be no minimum."]}, "run_times": {"this_calculation": ["r²SCAN single point with force-theorem magnetic anisotropy, stopped by an error, 3 runs (104 atoms, 8 k-points, spin-polarised): 7.1 to 11 min each on 16 vCPUs (AMD EPYC), summing to 26 min."]}}